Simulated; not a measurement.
{"formula": "SiO2", "space_group": "Cmce", "property": "Bader charges", "method": {"name": "r²SCAN, with Bader's analysis of the density", "program": "our DFT code", "known_error": "In our tests on over 100 crystals, our DFT code's and VASP's mean charges of an element differed by 0.01 e in the median, and by about 0.3 e at most, in perchlorates, where our DFT code's match a calculation with all the electrons."}, "notes": ["A Bader charge is not an oxidation state: in a salt it's usually smaller, and in an alloy it also counts how the atoms share the space.", "Our own script averages the atoms' charges, and gives any maximum of the density on a bond between two like atoms of a non-metal or metalloid to those atoms.", "The remaining notes are on the crystal's structure and ground state.", "The gap in r²SCAN is typically 20 to 30% too narrow, by our tests."], "caution": "The crystal's structure or ground state is in some doubt; see the notes after the results.", "values": {"mean_charges_e": {"Si": 3.38, "O": -1.69}, "mean_basin_volumes_Å3": {"Si": 2.7, "O": 18.6}}, "structure": {"cell": {"a": 9.068, "b": 10.15, "c": 8.954}, "sites": [["Si", "16g", 0.1699, 0.1353, 0.0921], ["O", "8c", 0.25, 0.25, 0], ["O", "8d", 0.1784, 0, 0], ["O", "8e", 0.25, 0.1147, 0.25], ["O", "8f", 0, 0.1756, 0.1199]], "relaxed_in": "r²SCAN", "starting_structure": "a calculated one from the Open Quantum Materials Database"}, "ground_state": {"method": "r²SCAN", "program": "our DFT code", "energy_above_hull_meV_per_atom": 20, "magnetic_order": "none"}, "notes_on_the_results": {"notes": ["The basins leave out 23% of the cell, where the density is under 0.001 electrons per bohr³.", "The remaining notes are on the crystal's structure and ground state.", "The crystal lies 20 meV per atom above another structure of this formula, a measured one (COD 9005017) in space group P3_221."]}, "run_times": {"this_property": ["Our DFT code, r²SCAN single point with Bader charges (24 atoms, 108 k-points): 19 s on 16 vCPUs (Intel Xeon)."]}}